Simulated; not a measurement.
{"formula": "AlTaO4", "space_group": "C2/m", "property": "point defect", "of": {"defect": "W on Ta's site"}, "method": {"name": "DD-RSH-CAM supercell at one k-point, with the atoms held where r²SCAN left them after a search in PBEsol, and corrected for its size, with a higher spin's energy counted from its closed shell's by a second code", "program": "VASP 6.6.1, with our DFT code for the band gap and the permittivities, our DFT code for the energy of a higher spin against its closed shell, and pydefect 0.10.1 for the correction", "known_error": "Seventeen donors' levels were 0.19 eV from measured ones on average, but the six deeper than 0.1 eV were 0.4 off and the worst 1.7. None of those checks against measurement had a state whose energy was counted from its closed shell's by a second code, as one is here."}, "notes": ["Charges from +1 to −1 were calculated, in a supercell of 96 atoms whose images lie 9.9 Å apart. There, at one mean-value k-point, away from Γ, VASP relaxed eight defect structures with PBEsol, and then, with r²SCAN, the best at each charge that the defect held. A relaxation stops, often at its first step in the second functional, once it is predicted to gain under 4 meV more in the first or 8 meV in the second, and that gain is counted. One that runs out of steps may have up to 50 meV left. The size correction (after Kumagai and Oba) uses a static permittivity of 9.0 to 13.3 by axis.", "VASP then ran DD-RSH-CAM on three of the defect's structures and on the perfect cell, with the atoms held. Those are the states that were stable in r²SCAN or might become so, and the hybrid hasn't tested any other charge. The valence-band top is the perfect cell's highest level, moved by r²SCAN's step from its k-point to the true top, and the gap of 7.5 eV is DD-RSH-CAM's by our DFT code. These values leave out spin–orbit coupling, which hardly changes the ground state's gap. DD-RSH-CAM's share of exact exchange falls from 100% at short range to 27% at long range, which is the inverse of the crystal's electronic permittivity, and is half way between at 0.3 Å. Where a band edge is made of d levels whose shell isn't full, DD-RSH-CAM's gap can be far too wide: by 1 to 3 eV in the monoxides from MnO to NiO (Liu et al., 2020, J. Phys.: Condens. Matter 32, 015502). In our tests it is 0.7 eV too wide in TiO₂, whose shell is empty, and in LiCoO₂, whose cobalt has no moment, it is 6.5 eV where HSE06 gives 4.2.", "Where W has a partly filled d or f shell, its levels are less sure, since its structures and spins are r²SCAN's, and a hybrid too can misplace such a shell.", "The remaining notes are on the crystal's structure and ground state.", "A real form can lie above another if it is made at high pressure or temperature. DFT can also misrank two forms, as r²SCAN puts rutile above anatase, and hcp Co above bcc.", "In a wide-gap oxide of Ti, V, Nb, Ta, Mo or W, the gap in r²SCAN is typically 0 to 15% below the measured edge of absorption, by our tests."], "caution": "Some of these results are doubtful; see the notes after them.", "structure": {"cell": {"a": 12.131, "b": 3.779, "c": 6.457, "beta": 107.69}, "sites": [["Al", "4i", 0.2009, 0, 0.3208], ["Ta", "4i", 0.1057, 0, 0.7334], ["O", "4i", 0.0576, 0, 0.3646], ["O", "4i", 0.1413, 0, 0.026], ["O", "4i", 0.2623, 0, 0.642], ["O", "4i", 0.3585, 0, 0.2974]], "relaxed_in": "r²SCAN", "starting_structure": "a measured one from the Crystallography Open Database"}, "values": {"host_band_gap_eV": 7.47, "stable_charges": [1, 0, -1], "transition_levels": [{"charges": "+1/0", "above_valence_band_eV": 4.53, "below_conduction_band_eV": 2.93}, {"charges": "0/-1", "above_valence_band_eV": 5.85, "below_conduction_band_eV": 1.62}]}, "ground_state": {"method": "r²SCAN", "program": "our DFT code", "energy_above_hull_meV_per_atom": 7, "magnetic_order": "none"}, "notes_on_the_results": {"notes": ["As the Fermi level rises through the gap, the defect's charge goes from +1 to 0, then −1. (+1/0) lies 4.53 eV above the valence-band top and 2.93 eV below the conduction-band bottom. (0/−1) lies 5.85 eV above the valence-band top and 1.62 eV below the conduction-band bottom.", "At a charge of +1, it has 5 O at 1.76 to 2.10 Å, where Ta had 5 O at 1.81 to 2.15 Å. At a charge of 0, with one unpaired electron and 81% of the atoms' spin on one W, it has 5 O at 1.76 to 2.06 Å, where Ta had 5 O at 1.81 to 2.15 Å. At a charge of −1, with two unpaired electrons and 75% of the atoms' spin on one W, it has 5 O at 1.83 to 2.08 Å, where Ta had 5 O at 1.81 to 2.15 Å.", "Where a closed shell's last filled and first empty orbitals lay close in energy and were at least partly localised, our DFT code relaxed it in r²SCAN both without spin and as a triplet. For the charge of −1, where they lay 0.34 eV apart, the triplet was then relaxed in VASP too, and there it lies 0.32 eV lower than the closed shell, and so takes its place. Our DFT code then ran DD-RSH-CAM on both spins, each held at its own structure in r²SCAN. The higher spin's energy is VASP's for the closed shell plus our DFT code's difference, and its atoms' spins are our DFT code's, by Hirshfeld's partition. In DD-RSH-CAM the triplet at −1 is 0.64 eV lower than the closed shell, and takes its place. No state with opposed spins and no net moment was sought.", "At a charge of −1, DD-RSH-CAM leaves a force of 1.2 eV/Å, net of any in the perfect cell, on an atom, so that state might gain up to some tenths of an eV by relaxing.", "Each charge's spin was chosen in PBEsol, unless a triplet was run as above, and at a k-point that splits degenerate levels, so a higher one may be the true one. Only the nearest neighbours are listed, so longer bonds may be left out.", "The remaining notes are on the crystal's structure and ground state.", "The crystal lies 7 meV per atom above another structure of this formula, a measured one (COD 9004254) in space group Pbcn."]}, "run_times": {"this_property": ["Our DFT code, r²SCAN DFPT permittivity and Born charges with their ground state (12 atoms, 72 k-points, further k-points of its own for the field's response): 6 s on 16 vCPUs (AMD EPYC).", "Our DFT code, RPA@r²SCAN dielectric matrix at one q-point with its ground state (12 atoms, 6 k-points, 1,265 empty bands, 150 eV screening cutoff): 18 s on 16 vCPUs (AMD EPYC).", "Our DFT code, DD-RSH-CAM single point (12 atoms, 36 k-points): 22 s on 16 vCPUs (AMD EPYC).", "Our DFT code, DD-RSH-CAM's screened stand-in single point with band energies (12 atoms, 36 k-points, bands at 7 k-points): 50 s on 16 vCPUs (AMD EPYC).", "Our DFT code, r²SCAN single point (12 atoms, 72 k-points): 5 s on 4 vCPUs (Intel Xeon Platinum 8375C).", "Our DFT code, HSE06 single point with band energies (12 atoms, 36 k-points, bands at 7 k-points): 35 s on 16 vCPUs (AMD EPYC).", "Our DFT code, r²SCAN single point with band energies (12 atoms, 128 k-points, bands at 4 k-points): 8 s on 4 vCPUs (AMD EPYC).", "Our DFT code, r²SCAN DFPT Γ-point phonons, permittivity and Born charges with their ground state (12 atoms, 72 k-points, further k-points of its own for the field's response): 15 s on 16 vCPUs (AMD EPYC).", "pydefect, finite-size charge corrections, 13 runs: 2 to 3 s each on 4 vCPUs (AMD EPYC), summing to 36 s.", "Our DFT code, r²SCAN relaxation of a supercell's atoms, to compare its spins, 2 runs (96 atoms, 1 k-point): 2.7 min (2 steps) and 6.5 min (spin-polarised, 4 steps) on 4 vCPUs (Intel Xeon).", "Our DFT code, DD-RSH-CAM single point of a supercell, to compare its spins, 2 runs (96 atoms, 1 k-point): 22 min and 35 min (spin-polarised) on 4 vCPUs (Intel Xeon).", "Its runs, timed or not, include those on the perfect crystal, and the semilocal search for the defect's structures."]}}